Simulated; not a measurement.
{"formula": "MnNi2P", "space_group": "Pnma", "property": "relaxed structure and formation energy", "method": {"name": "r²SCAN", "program": "dft", "known_error": "On magnetic metals in our tests, it missed measured formation enthalpies by 0.08 eV per atom and volumes by 2% on average. Its competing phases and elements may have used any of our builds. Put on one zero, their energies agreed within 0.13 meV per atom in nine of ten, but about one magnetic run in fifty ended in another state."}, "notes": ["A learned potential took the relaxation's first steps, and DFT finished it. No distortion of lower symmetry was looked for, except any that an order of spins or orbitals brings, so the crystal may be unstable against one.", "The hull is built from a list of measured and predicted phases of these elements, in the same method. Most of those were relaxed by a learned potential and then loosely by DFT, which in a few left the potential's cell as it was.", "In our tests the cohesive energies of 22 transition metals missed by 0.4 eV per atom on average, and a compound carries its elements' errors in proportion.", "The states at the Fermi level are averaged over about 0.1 eV.", "Our list of phases has no other structure of this formula, so none was compared.", "A non-collinear magnetic order, of which none was calculated, may be lower.", "r²SCAN can give a metal moments that are too large, or that the real one lacks, and can choose the wrong order."], "caution": "Some of these results are doubtful; see the notes after them.", "values": {"formation_energy_eV_per_atom": -0.546, "energy_above_hull_meV_per_atom": 0, "cohesive_energy_eV_per_atom": 4.53, "band_gap_eV": 0.0, "states_at_fermi_level_per_eV_per_atom": 0.35, "unenhanced_sommerfeld_coefficient_mJ_per_K2_per_mol_of_atoms": 0.82, "density_g_per_cm3": 7.18, "volume_Å3_per_atom": 11.76, "magnetic_order": "antiferromagnetic", "kind_of_order_is_decided_in_this_method": true, "net_moment_μB_per_formula_unit": 0.0, "dimensions_of_bonding": 3, "is_polar": false, "nearest_neighbours_Å": {"Ni–P": 2.2, "Mn–P": 2.49}, "neighbours": {"Mn": "3 P (1 at 2.49 and 2 at 2.52 Å) and 10 Ni at 2.66 to 2.83 Å", "Ni": "3 P (1 at 2.20, 1 at 2.23 and 1 at 2.26 Å), 4 Ni (1 at 2.48, 1 at 2.56 and 2 at 2.59 Å) and 5 Mn at 2.66 to 2.83 Å", "P": "6 Ni (2 at 2.20, 2 at 2.23 and 2 at 2.26 Å) and 3 Mn (1 at 2.49 and 2 at 2.52 Å)"}, "shortest_distances_of_other_pairs_Å": {"Mn–Mn": 3.35}, "lowest_mixture_of_other_formulas": [{"formula": "Mn6Ni16P7", "space_group": "Fm-3m", "share_of_atoms": 0.725, "formation_energy_eV_per_atom": -0.53, "structure_is_from": "the Materials Project"}, {"formula": "MnNiP", "space_group": "Pnma", "share_of_atoms": 0.225, "formation_energy_eV_per_atom": -0.64, "structure_is_from": "the Materials Project"}, {"formula": "MnNi", "space_group": "Pm-3m", "share_of_atoms": 0.05, "formation_energy_eV_per_atom": -0.292, "structure_is_from": "the Materials Project"}], "energy_above_that_mixture_meV_per_atom": -3}, "structure": {"cell": {"a": 6.464, "b": 6.287, "c": 4.628}, "sites": [["Mn", "4c", 0.0327, 0.25, 0.1163], ["Ni", "8d", 0.1756, 0.0527, 0.6047], ["P", "4c", 0.3839, 0.25, 0.8794]], "relaxed_in": "r²SCAN", "before_relaxation": {"source": "a calculated one from the Alexandria database", "space_group": "Pnma", "cell": {"a": 6.497, "b": 6.371, "c": 4.56}, "sites": [["Mn", "4c", 0.0333, 0.25, 0.1091], ["Ni", "8d", 0.1761, 0.0532, 0.6079], ["P", "4c", 0.3861, 0.25, 0.8846]]}}, "notes_on_the_results": {"notes": ["Through its 3 P, Mn shares edges with 2 Ni, and corners with 6 Mn (Mn–P–Mn 87 to 139°) and 14 Ni. Through its 3 P, Ni shares edges with 1 Mn and 2 Ni, and corners with 7 Mn and 11 Ni (Ni–P–Ni 72 to 146°).", "The formation energy is relative to antiferromagnetic δ-Mn (lower in r²SCAN than its usual form), ferromagnetic fcc Ni and black P (measured enthalpies usually start from red P or else from white P, which lies higher).", "In its magnetic order, a distortion shifts atoms by up to 0.02 Å, which is averaged out in the structure that is given."]}, "run_times": {"relaxation_and_ground_state": ["The learned potential PET-OMat, first guess at the structure, which DFT may not use (16 atoms): 12 s on 4 vCPUs (Intel Xeon).", "r²SCAN single point (16 atoms, 48 k-points, spin-polarised): 22 s on 4 vCPUs (Intel Xeon).", "r²SCAN single point, 20 runs (spin-polarised): from 12 s (16 atoms, 280 k-points, light settings) to 76 s (32 atoms, 144 k-points, light settings) on 16 vCPUs, summing to 13 min.", "r²SCAN relaxation, 2 runs (spin-polarised): 33 s (16 atoms, 200 k-points, 6 steps) and 84 s (32 atoms, 96 k-points, 5 steps) on 16 vCPUs (Intel Xeon).", "r²SCAN single point with band energies (32 atoms, 224 k-points, bands at 189 k-points, spin-polarised): 3.4 min on 16 vCPUs (Intel Xeon).", "Together these used 4.8 vCPU-hours."]}}